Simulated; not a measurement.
{"formula": "BaHgSe2", "space_group": "Pmc2_1", "property": "point defect", "of": {"defect": "Hg vacancy", "site": ["Hg", "2b", 0.5, 0.1433, 0.5066]}, "method": {"name": "HSE06 supercell at one k-point, with the atoms held where r²SCAN+rVV10 left them after a search in PBEsol, and corrected for its size", "program": "VASP 6.6.1, with our DFT code for the band gap and the permittivities, and pydefect 0.10.1 for the correction", "known_error": "This sort of defect wasn't checked systematically, but donors' levels deeper than 0.1 eV were 0.3 eV from measured ones on average, and anion vacancies' 0.5 eV; it binds localised holes less deeply than our study in r²SCAN, by up to 2 eV in the widest gaps."}, "notes": ["Charges from +4 to −2 were calculated, in a supercell of 64 atoms whose images lie 11.6 Å apart. There, at one mean-value k-point, away from Γ, VASP relaxed 40 defect structures with PBEsol, and then, with r²SCAN+rVV10, the best at each charge that the defect held. A relaxation stops, often at its first step in the second functional, once it is predicted to gain under 4 meV more in the first or 8 meV in the second, and that gain is counted. One that runs out of steps may have up to 50 meV left. The size correction (after Kumagai and Oba) uses a static permittivity of 13.6 to 16.4 by axis. Of two sites it is on the one that is lowest at a charge of −2, by 0.15 eV in PBEsol. Its other charges were started only there, and on another site its levels may differ.", "At a charge of 0 or above, the vacancy's holes can bond the anions around it in many ways. So further starting structures brought those anions together, or moved one towards the empty site. The most promising new structures, if any, were also relaxed in r²SCAN+rVV10, and count where it finds them clearly lower. A still lower one isn't ruled out.", "The remaining notes are on the crystal's structure and ground state.", "Without spin–orbit coupling, a narrow gap in r²SCAN+rVV10 of a compound of Sb, Te, Hg or Tl can be too wide as well as too narrow."], "caution": "Some of these results are doubtful; see the notes after them.", "values": {"host_band_gap_eV": 1.56, "stable_charges": null, "transition_levels": [{"charges": "+4/+2", "above_valence_band_eV": null, "below_conduction_band_eV": null}, {"charges": "+2/0", "above_valence_band_eV": 0.64, "below_conduction_band_eV": 0.93}, {"charges": "0/-2", "above_valence_band_eV": 0.72, "below_conduction_band_eV": 0.84}]}, "structure": {"cell": {"a": 4.374, "b": 14.906, "c": 7.608}, "sites": [["Ba", "2a", 0, 0.1012, 0], ["Ba", "2a", 0, 0.3916, 0.3201], ["Hg", "2b", 0.5, 0.1433, 0.5066], ["Hg", "2b", 0.5, 0.3515, 0.8395], ["Se", "2a", 0, 0.2263, 0.621], ["Se", "2b", 0.5, 0.0164, 0.2755], ["Se", "2b", 0.5, 0.2603, 0.1116], ["Se", "2b", 0.5, 0.4701, 0.6113]], "relaxed_in": "r²SCAN+rVV10", "starting_structure": "a measured one from the Crystallography Open Database"}, "ground_state": {"method": "r²SCAN+rVV10", "program": "our DFT code", "energy_above_hull_meV_per_atom": 0, "magnetic_order": "none"}, "notes_on_the_results": {"notes": ["VASP then ran HSE06 on seven of the defect's structures and on the perfect cell, with the atoms held. Those are the states that were stable in r²SCAN or might become so, and the hybrid hasn't tested any other charge. The valence-band top is the perfect cell's highest level, moved by r²SCAN's step from its k-point to the true top, and the gap of 1.6 eV is HSE06's by our DFT code. These values leave out spin–orbit coupling, which narrows the ground state's gap by 0.08 eV.", "As the Fermi level rises through the gap, the defect's charge seems to go from +4 to +2, then 0, then −2. (+4/+2) isn't settled: at a charge of +3, no state was found that holds its electron, but with a calculated band mass of 0.35 free-electron masses that would be bound too tightly for a hydrogen-like model. Whatever that state's energy, the charges +4 and +2 cross 0.09 eV above the valence-band top and 1.47 eV below the conduction-band bottom. The charge of +2 may not be stable at all, since the state at a charge of +3 may lie lower. (+2/0) lies 0.64 eV above the valence-band top and 0.93 eV below the conduction-band bottom. It takes more than one electron at once (negative U), and there the charge +1 lies 0.47 eV higher. (0/−2) lies 0.72 eV above the valence-band top and 0.84 eV below the conduction-band bottom. It takes more than one electron at once (negative U), and there the charge −1 lies 0.15 eV higher.", "Counting from the valence-band top, the study from r²SCAN+rVV10's energies, in the same gap, has (+4/+2) unsettled at 0.06 eV; (+2/−1) at 0.53 eV; (−1/−2) at 0.77 eV. That study's energy at a charge of −1 isn't plain r²SCAN's, whose self-interaction tends to spread a carrier. The trapped hole's energy is taken from its orbital, as calculated in the same structure without that carrier.", "At a charge of −2, its 4 nearest Se (at first 2.58 to 3.14 Å away) move by under 0.05 Å on average. At a charge of 0, one Se atom nearby moves 1.4 Å towards the site, and then has 1 Se at 2.41 Å and 1 Hg at 2.71 Å, while one other Se atom moves 0.8 Å towards the site. At a charge of +2, one Se atom nearby moves 2.5 Å, into the empty site, and then has 2 Se at 2.39 Å. At a charge of +4, one Se atom nearby moves 2.9 Å, into the empty site, and then has 3 Se at 2.36 to 2.41 Å.", "With self-interaction taken out, the study in r²SCAN traps a hole 0.77 eV from the valence-band top, at a charge of −1. Methods can differ by half an eV or more on such a carrier, even on one structure.", "At a charge of +4 it has in effect become Se on Hg's site beside a vacancy of Se. No barrier to that change was calculated, so a plain vacancy may persist, with other levels. Only the nearest neighbours are listed, so longer bonds may be left out."]}, "run_times": {"this_property": ["Our DFT code, r²SCAN single point, 2 runs (16 atoms): 19 s (24 k-points) and 53 s (80 k-points) on 4 vCPUs (AMD EPYC).", "Our DFT code, r²SCAN single point with band energies (16 atoms, 24 k-points, bands at 44 k-points): 22 s on 16 vCPUs (Intel Xeon).", "Our DFT code, r²SCAN single point with band energies, 2 runs (16 atoms, 24 k-points): 22 s (bands at 7 k-points) and 26 s (bands at 8 k-points) on 4 vCPUs (AMD EPYC).", "Our DFT code, HSE06 single point with band energies (16 atoms, 30 k-points, bands at 2 k-points): 3.6 min on 32 vCPUs (Intel Xeon).", "Our DFT code, r²SCAN single point with band energies (16 atoms, 40 k-points, bands at 4 k-points): 28 s on 4 vCPUs (AMD EPYC).", "Our DFT code, r²SCAN DFPT Γ-point phonons, permittivity and Born charges with their ground state (16 atoms, 60 k-points, 180-point k-mesh for the density and further k-points of its own for the field's response): 4.5 min on 16 vCPUs (AMD EPYC).", "pydefect, finite-size charge corrections, 52 runs: 2 to 4 s each on 4 vCPUs, summing to 2.1 min.", "Its runs, timed or not, include those on the perfect crystal, and the semilocal search for the defect's structures."]}}